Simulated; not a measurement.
{"formula": "Co2Fe3Cr(PO4)6", "space_group": "R3", "property": "effective masses", "method": {"name": "r²SCAN+U without spin–orbit coupling or phonons, as the bare bands' conductivity masses, averaged over each edge's carriers at 300 K", "program": "The DFT code and BoltzTraP2 26.3.1"}, "notes": ["A carrier's mass is the harmonic mean over directions.", "The distance to the next band is the least at one k-point, among the states within 0.1 eV of the edge.", "The masses are averaged over magnetic domains.", "A density-of-states mass is that of one band with both spins which would hold as many carriers.", "The moments are held in their order, which a real crystal may have lost at 300 K. Another order, even of nearly the same energy, can halve or double a heavy mass.", "These masses can depend strongly on the U, and with the same U two codes differed by a quarter in one of our tests. Real carriers in such a crystal may hop as small polarons, which are left out.", "Coordinates of k are in the reciprocal axes of the conventional cell.", "The remaining notes are on the crystal's structure and ground state.", "In our tests on oxides, the gap in r²SCAN with a U missed measured ones by 0.5 eV on average, and was about as often too wide as too narrow.", "r²SCAN+U can choose the wrong magnetic order, or give one to a crystal that really has none."], "caution": "Some of these results are doubtful; see the notes after them.", "structure": {"cell": {"a": 8.524, "c": 20.438}, "sites": [["Co", "3a", 0, 0, -0.0011], ["Co", "3a", 0, 0, 0.4995], ["Fe", "3a", 0, 0, 0.1422], ["Fe", "3a", 0, 0, 0.3543], ["Fe", "3a", 0, 0, 0.6417], ["Cr", "3a", 0, 0, 0.8551], ["P", "9b", 0.0393, 0.6698, 0.914], ["P", "9b", 0.0411, 0.3726, 0.4147], ["O", "9b", -0.0081, 0.7964, 0.3097], ["O", "9b", 0.0083, 0.1903, 0.81], ["O", "9b", 0.0106, 0.8377, 0.9194], ["O", "9b", 0.0246, 0.1867, 0.4265], ["O", "9b", 0.1444, 0.6827, 0.8529], ["O", "9b", 0.1459, 0.4643, 0.3539], ["O", "9b", 0.1649, 0.6816, 0.2396], ["O", "9b", 0.1662, 0.4811, 0.7405]], "relaxed_in": "r²SCAN+U (U = 2.3 eV on Co, 2.5 eV on Fe and 1 eV on Cr)", "starting_structure": "a calculated one from the Materials Project"}, "values": {"electron_mass_mₑ": 14, "electron_masses_by_direction_mₑ": {"in the ab plane": 19, "along c": 8.8}, "electron_density_of_states_mass_mₑ": 8.1, "effective_density_of_conduction_states_at_300_K_per_cm3": 5.8e+20, "conduction_bottom_at": "Γ", "distance_to_the_next_conduction_band_of_its_spin_eV": 0.01, "distance_to_the_conduction_bottom_of_the_other_spin_eV": 2.15, "hole_mass_mₑ": 8.8, "hole_masses_by_direction_mₑ": {"in the ab plane": 7.0, "along c": 19}, "hole_density_of_states_mass_mₑ": 5.5, "effective_density_of_valence_states_at_300_K_per_cm3": 3.2e+20, "valence_top_at": "zone-boundary point k = (0, 0.5, 1)", "distance_to_the_next_valence_band_of_its_spin_eV": 0.01, "distance_to_the_valence_top_of_the_other_spin_eV": 0.16}, "ground_state": {"method": "r²SCAN+U", "program": "dft", "energy_above_hull_meV_per_atom": 41, "magnetic_order": "ferrimagnetic"}, "notes_on_the_results": {"notes": ["HSE06 puts the conduction bottom at zone-boundary point k = (0.5, 0, 0.5), so the electrons' masses may differ from these.", "HSE06 puts the valence top near k = (0.2, −0.15, 1.08), so the holes' masses may differ from these.", "The gap of these bands, 0.22 eV, is well under HSE06's, 0.86, but HSE06 can overstate the gaps of such compounds, so either may be the nearer.", "The real crystal may be a metal, without these band edges."], "on_the_method": {"known_error": "We have no test on magnets or on bands as narrow as its electrons' and holes', whose masses depend strongly on the functional and the U, and whose real carriers often hop as small polarons."}}, "run_times": {"this_property": ["r²SCAN+U single point with band energies, 6 runs (36 atoms, 144 k-points, spin-polarised): from 2.0 min (bands at 1 k-point) to 7.2 min (bands at 320 k-points) on 16 vCPUs (AMD EPYC), summing to 26 min.", "BoltzTraP2, band interpolation and Boltzmann transport (36 atoms, 14 bands, 368 irreducible k-points): 8 s on 4 vCPUs (AMD EPYC).", "Together these used 7.0 vCPU-hours."]}}